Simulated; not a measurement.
{"formula": "Y6ON5", "space_group": "C2/m", "property": "plasma frequency and Fermi velocity", "method": {"name": "r²SCAN", "program": "The DFT code and BoltzTraP2 26.3.1", "known_error": "In our tests on 28 metals, its plasma frequencies missed the measured ones by 13% in the median and were mostly too high, most of all in the magnets Fe and FeSn, at 1.7 and 2.6 times the measured."}, "notes": ["BoltzTraP2 interpolated the bands from 950 irreducible k-points. The sums over the Fermi surface are at 300 K, without spin–orbit coupling. The plasma frequency is Drude's, unscreened. All electrons are taken to have one mean free path λ, which isn't calculated. Correlations that make electrons heavier are left out."], "values": {"plasma_frequency_eV": 3.92, "rms_fermi_velocity_1e5_m_per_s": 8.13, "resistivity_times_mean_free_path_1e-16_ohm_m2": 26.2, "lowest_plasma_frequency_eV": 3.83, "highest_plasma_frequency_eV": 4.06, "resistivity_times_mean_free_path_along_best_axis_1e-16_ohm_m2": 24.5, "resistivity_times_mean_free_path_along_worst_axis_1e-16_ohm_m2": 27.7}, "structure": {"cell": {"a": 5.969, "b": 10.342, "c": 5.972, "beta": 109.47}, "sites": [["Y", "4i", 0.2538, 0, 0.7458], ["Y", "8j", 0.2469, 0.3309, 0.748], ["O", "2a", 0, 0, 0], ["N", "2d", 0, 0.5, 0.5], ["N", "4g", 0, 0.3331, 0], ["N", "4h", 0, 0.1669, 0.5]], "relaxed_in": "r²SCAN", "starting_structure": "a calculated one from the Alexandria database"}, "ground_state": {"method": "r²SCAN", "program": "dft", "energy_above_hull_meV_per_atom": 0, "magnetic_order": "none"}, "notes_on_the_results": {"notes": ["The plasma frequency is 4.06 eV at 17° from the normal to the bc plane, 3.88 along b and 3.83 at 17° from c, with a root mean square of 3.92. On their own k-mesh, these sums have 0.13 states per eV and atom at the Fermi level.", "The resistivity times λ is 24.5 × 10⁻¹⁶ Ω m² at 16° from the normal to the bc plane, 26.7 along b and 27.7 at 16° from c, with a harmonic mean of 26.2.", "The remaining notes are on the crystal's structure and ground state.", "The ground state's Fermi level lies about 1.2 eV above a gap of about 0.8 eV, with 1 electron between them for every 12 atoms."]}, "run_times": {"this_property": ["r²SCAN single point with band energies, 5 runs (12 atoms, 294 k-points): from 10 s (bands at 366 k-points) to 24 s (bands at 950 k-points) on 16 vCPUs (AMD EPYC), summing to 82 s.", "BoltzTraP2, band interpolation and Boltzmann transport, 3 runs (12 atoms, 3 bands): from 6 s (150 irreducible k-points) to 7 s (950 irreducible k-points) on 4 vCPUs (AMD EPYC), summing to 19 s.", "Together these used 23 vCPU-minutes."]}}